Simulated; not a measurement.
{"formula": "Li2CaThCl8", "space_group": "P-1", "property": "orbital make-up of the electronic states", "method": {"name": "r²SCAN+rVV10, with Löwdin's projections of the states", "program": "our DFT code", "known_error": "In our tests on 61 crystals, our DFT code and VASP agreed within 0.05 eV on a centre and 1 point on a share nine times in ten, but another choice of orbitals often changes a share by 10 to 60% of itself, and typically moves a centre by 0.1 eV, or by 0.3 for an early metal's d and 0.7 for a metal's p."}, "notes": ["Our DFT code projects the states on free atoms' orbitals, made orthogonal by Löwdin's method, and our own script averages over energy, so counts and shares are approximate.", "A shell's centre is the mean energy of the middle 80% of its filled states, over all its element's atoms, and its marks are the means around their 10% and 90% points. Its count includes its share of the bonds, so a formally empty shell has one too.", "Energies are from the valence-band top, and states are counted down to −12 eV, or −17 for Th 6d and Cl 3p. A shell may have gaps between its marks, so its centre is a mean and needn't be a level. Weight in a distant band can pull a mark far out, and the centre too.", "The shares of the highest filled and the lowest empty state are means over any states that are degenerate with them. Those within 0.3 eV can differ, since a flatter band nearby can outweigh that state.", "In reality the 5f states of Th are much changed by spin–orbit coupling and by correlation, which are left out, so their figures are only a rough guide.", "The rest of the states lies in shells that aren't named, such as most elements' outer s, or in no orbital, as between the atoms. Most metals' empty p shells aren't projected on, so their neighbours' counts and shares take in part of that weight.", "The empty d shell of Ca is projected on for the shares, and not for the counts.", "The d shells of Ca and Th are wide enough to take in part of the neighbours' states, so their weight in the filled states can be too high.", "The f shell of Th is empty in the free atom, so its count is mixed in from other states, and its weight in the filled states depends much on the projection.", "r²SCAN puts the empty f levels of Th too low, so their share of the lowest empty states can be too high.", "These states are calculated without spin–orbit coupling, which would split Th 5f and Th 6d.", "The remaining notes are on the crystal's structure and ground state.", "The gap of a halide in r²SCAN+rVV10 is typically 25 to 35% too narrow, by our tests."], "structure": {"cell": {"a": 6.371, "b": 6.498, "c": 8.333, "alpha": 106.6, "beta": 89.86, "gamma": 101.66}, "sites": [["Li", "2i", 0.4518, 0.634, 0.1709], ["Ca", "1a", 0, 0, 0], ["Th", "1b", 0, 0, 0.5], ["Cl", "2i", 0.1097, 0.7632, 0.6909], ["Cl", "2i", 0.1082, 0.7488, 0.1978], ["Cl", "2i", 0.3912, 0.2534, 0.5546], ["Cl", "2i", 0.3918, 0.2565, 0.0521]], "relaxed_in": "r²SCAN+rVV10", "starting_structure": "a calculated one from the Alexandria database"}, "values": {"filled_shells": {"Th 6d": {"electrons_per_atom": 2.0, "centre_eV": null, "lower_mark_eV": null, "upper_mark_eV": -1.4}, "Th 5f": {"electrons_per_atom": 0.6, "centre_eV": -1.12, "lower_mark_eV": -1.9, "upper_mark_eV": -0.5}, "Cl 3p": {"electrons_per_atom": 5.6, "centre_eV": -1.28, "lower_mark_eV": -2.5, "upper_mark_eV": -0.3}}, "shares_within_0.3_eV_of_the_valence_band_top_percent": {"Cl 3p": 97, "Ca 3d": 1, "the rest": 1}, "shares_within_0.3_eV_of_the_conduction_band_bottom_percent": {"Th 5f": 91, "Cl 3p": 2, "Th 6d": 2, "Ca 3d": 2, "the rest": 2}, "shares_of_the_highest_filled_state_percent": {"Cl 3p": 98, "Th 5f": 1, "the rest": 1}, "shares_of_the_lowest_empty_state_percent": {"Th 5f": 96, "Ca 3d": 2, "Cl 3p": 1, "the rest": 2}}, "ground_state": {"method": "r²SCAN+rVV10", "program": "our DFT code", "energy_above_hull_meV_per_atom": 74, "magnetic_order": "none"}, "notes_on_the_results": {"notes": ["Part of Th 6d lies far down, among the s bands, which pull its lower mark down to −13.7 eV, and can pull its centre too, which comes out at −3.97 eV, so neither is given as a value."]}, "run_times": {"this_property": ["Our DFT code, r²SCAN+rVV10 single point with density of states, 2 runs (12 atoms, 4×4×4 k-mesh, 567-point k-mesh for the density of states): 42 to 54 s each on 16 vCPUs (Intel Xeon).", "Of these, the runs added for the analysis of the shells (methods run: r²SCAN+rVV10) used 14 vCPU-minutes.", "Of these, the runs added for the analysis of the band edges (methods run: r²SCAN+rVV10) used 11 vCPU-minutes.", "A calculation may also rest on runs that weren't added for it."]}}